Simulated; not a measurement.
{"formula": "EuYbH2I2", "space_group": "P4mm", "property": "band gap", "method": {"name": "HSE06, without phonons or spin–orbit coupling", "program": "our DFT code", "known_error": "In our tests on three rock-salt chalcogenides of divalent europium, HSE06's gap was 1 to 1.5 eV narrower than the measured one, and we have no test on its other compounds."}, "notes": ["The least direct gap is taken within one spin.", "With divalent europium this gap depends on the code: VASP's is usually about 0.3 eV narrower than our DFT code's.", "Spin–orbit coupling, which is left out, may narrow this gap.", "In our tests on 207 iodides, it took 0.2 eV off the gap in the median, and up to 0.5.", "HSE06 with spin–orbit coupling isn't set up here for magnets.", "The remaining notes are on the crystal's structure and ground state.", "r²SCAN can make the volume of a compound of divalent Eu 5% too small. r²SCAN binds trivalent Yb too weakly, by about 0.6 eV for each Yb atom beyond its usual error, and divalent YbCl₂ by 0.4, in our tests against measurement.", "r²SCAN puts europium's and ytterbium's filled 4f states too high, so the real gap may be much wider than r²SCAN's.", "r²SCAN+rVV10 can choose the wrong magnetic order, or give one to a crystal that really has none."], "caution": "The crystal's structure or ground state is in some doubt; see the notes after the results.", "values": {"band_gap_eV": 2.21, "gap_type": "between opposite spins", "valence_top_at": "Z", "conduction_bottom_at": "M", "least_direct_gap_eV": 2.29, "least_direct_gap_at": "M", "band_gap_with_spin_orbit_eV": null}, "structure": {"cell": {"a": 4.051, "c": 8.679}, "sites": [["Eu", "1a", 0, 0, 0], ["Yb", "1b", 0.5, 0.5, 0.2841], ["H", "2c", 0.5, 0, 0.1496], ["I", "1a", 0, 0, 0.4588], ["I", "1b", 0.5, 0.5, 0.8149]], "relaxed_in": "r²SCAN+rVV10", "starting_structure": "a calculated one from the Open Quantum Materials Database"}, "ground_state": {"method": "r²SCAN+rVV10", "program": "our DFT code", "energy_above_hull_meV_per_atom": 12, "band_gap_eV": 0.19, "band_gap_with_spin_orbit_eV": 0.0, "magnetic_order": "ferromagnetic", "kind_of_order_is_decided_in_this_method": false}, "notes_on_the_results": {"notes": ["The valence top is in the majority spin, and the conduction bottom in the other.", "The remaining notes are on the crystal's structure and ground state.", "The magnetic order is undecided, since the lowest states are too close to rank with confidence.", "The gap depends on the order: in r²SCAN+rVV10 and on the same k-points, another state, with opposed spins and no net moment, has a gap that is 0.07 eV wider."]}, "run_times": {"this_property": ["Our DFT code, HSE06 single point with band energies (6 atoms, 75 k-points, bands at 7 k-points, spin-polarised): 68 s on 16 vCPUs (AMD EPYC)."]}}